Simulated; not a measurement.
{"formula": "Sr2PdP2", "space_group": "C2/m", "property": "band gap", "method": {"name": "HSE06, without phonons or spin–orbit coupling", "program": "dft", "known_error": "In our tests HSE06 closed several narrow gaps, of up to 0.3 eV, and an optical one of 0.75 eV. A zero can also be false where the real crystal has a lower symmetry."}, "values": {"band_gap_eV": 0.0}, "structure": {"cell": {"a": 11.371, "b": 4.099, "c": 10.854, "beta": 109.64}, "sites": [["Sr", "4i", 0.0878, 0, 0.404], ["Sr", "4i", 0.2989, 0, 0.8559], ["Pd", "4i", 0.4292, 0, 0.1761], ["P", "4i", 0.0362, 0, 0.9165], ["P", "4i", 0.3443, 0, 0.354]], "relaxed_in": "r²SCAN", "starting_structure": "a calculated one from the Alexandria database"}, "ground_state": {"method": "r²SCAN", "program": "dft", "energy_above_hull_meV_per_atom": 44, "band_gap_eV": 0.0, "magnetic_order": "none"}, "run_times": {"this_property": ["HSE06 single point with band energies (10 atoms, 100 k-points, bands at 7 k-points): 29 s on 16 vCPUs (AMD EPYC)."]}}